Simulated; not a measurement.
{"reaction": "AlHCl2 → AlCl2 + H", "what": "Loss of H from dichlorohydridoaluminium as a radical, in the gas", "about": "Each species is calculated as one uncharged molecule in vacuum, in its lowest form found, whatever its form in a real solid, liquid or vapour. Molecules are chosen to fill series, and some have never been made.", "series": ["Loss of H from MHCl2 as a radical, in the gas", "Loss of X from AlCl2X as a radical, in the gas", "Loss of H from AlHZ2 as a radical, in the gas", "Loss of H from AlHₙCl₃₋ₙ as a radical, in the gas"], "method": {"program": "The DFT code, in Gaussian basis sets, with all electrons and scalar relativity (X2C).", "structures": "Shapes, conformers and spins were searched with the learned potential OrbMol-v2. The lowest few of each spin were then relaxed in PBE0-D3(BJ), which also gave the harmonic vibrations. That used x2c-TZVPPall on C and H, and the energies' basis on other atoms.", "energies": "Single points on those structures, each with a search for lower electronic states, in x2c-TZVPPall (quadruple zeta from K on) with added diffuse functions, and with no counterpoise correction. Open shells are unrestricted, and so is a singlet where that lowers it. Each species has the spin that is lowest in ωB97M-V, which is the main method. ωB97M(2) is a double hybrid.", "CCSD(T)": "On restricted Hartree–Fock orbitals, in x2c-TZVPPall, plus MP2's change on going to x2c-QZVPPall with added diffuse functions. Hf to Hg instead have cc-pwCVTZ-PP and cc-pwCVQZ-PP, with core potentials. The valence is correlated, with any shells just under it, and the rest is frozen. It isn't extrapolated to a complete basis.", "thermal_terms": "An ideal gas at 1 bar, of rigid rotors with PBE0-D3(BJ)'s unscaled harmonic vibrations. The entropy of modes under about 100 cm⁻¹ is damped by Grimme's formula. Only one conformer counts, so entropies and free energies of floppy molecules are rough. All the methods share these terms, and the spin–orbit shift.", "charges_and_bond_orders": "Intrinsic charges and spin populations come from the DFT code's own form of intrinsic atomic orbitals, and bond orders are Wiberg–Mayer indices in similar orbitals.", "spin_orbit_coupling": "Only degenerate radicals' first-order lowering is counted, from their PBE0 orbitals, or for a free atom from the DFT code's built-in PBE atom."}, "check_against_measurements": "This reaction counts as unchecked, as the check had too few cases like it. On 36 measured main-group bond enthalpies (nearly all to H, halogens or alkyls, and none of them to Ga or In), ωB97M-V is off by a mean of 10 kJ/mol (3.1%), and passes the marks that were set beforehand.", "check_of_the_search": "Of 139 random reactions that were searched again, with 2.5 times the effort and other random starts, 0 of 263 species and 2 of 32 saddles came out over 4 kJ/mol lower. The largest fall in a barrier was 41 kJ/mol (13%). The reaction enthalpies moved by a mean of 0.1 kJ/mol (0.04%). That leaves out 1 whose repeat hadn't ended.", "products_less_reactants": {"enthalpy_at_298_K_kJ_per_mol": {"ωB97M-V": 357.0, "PBE0-D3(BJ)": 331.1, "r²SCAN-D4": 334.4, "ωB97M(2)": 351.6, "CCSD(T)": 353.7}, "agreement": "The 5 values agree on its sign. They span 26 kJ/mol, or 7% of ωB97M-V's.", "its_parts_kJ_per_mol": {"ωB97M-V electronic energy": 370.6, "spin–orbit shift": 0.0, "PBE0-D3(BJ) zero-point energy": -18.9, "heating to 298 K": 5.3}, "PBE0-D3(BJ)_entropy_at_298_K_J_per_mol_K": 116, "ωB97M-V_Gibbs_energy_at_1_bar_kJ_per_mol": {"298 K": 322, "500 K": 299, "700 K": 274}, "D3(BJ)_dispersion's_part_of_PBE0's_value_kJ_per_mol": 0.6}, "the_broken_bond_in_PBE0-D3(BJ)": {"ligand": "H", "distances_Å": {"Al–H": 1.561}, "bond_order": 0.88, "relaxed_force_constant_N_per_m": 231, "ligand's_intrinsic_charge_e": -0.23, "ligand's_Bader_charge_e": -0.69, "electronic_energy_to_part_the_unrelaxed_fragments_kJ_per_mol": 344, "their_relaxation_afterwards_kJ_per_mol": {"the rest": -1, "the ligand": 0}}, "ceilings_on_the_rate": {"method": "A rough ceiling, as no path was searched: the equilibrium constant, times the rate at which the two products would rejoin if every collision of hard spheres 5 Å across did so, and at most kT/h. A barrier to rejoining, a change of spin or the need to line up makes the real rate lower, perhaps by powers of ten. It's the forward rate alone, in the high-pressure limit, so a small molecule at a reactor's pressure can be far slower, and a surface far faster. The rates aren't checked against measurements, and an error of 10 kJ/mol changes one 8-fold at 300 °C. The methods share their entropies, whose error can be tenfold too, and isn't in the spread.", "200 °C": {"log10_of_the_rate_per_s": {"ωB97M-V": -22.7, "PBE0-D3(BJ)": -19.9, "r²SCAN-D4": -20.2, "ωB97M(2)": -22.2, "CCSD(T)": -22.4}, "spread_across_methods_in_powers_of_ten": 2.9, "in_ωB97M-V": {"set_by": "the products' parting", "ΔH_kJ_per_mol": 359, "log10_of_the_prefactor_of_exp(−ΔH/RT)_per_s": 16.8}}, "300 °C": {"log10_of_the_rate_per_s": {"ωB97M-V": -15.9, "PBE0-D3(BJ)": -13.5, "r²SCAN-D4": -13.8, "ωB97M(2)": -15.4, "CCSD(T)": -15.6}, "spread_across_methods_in_powers_of_ten": 2.4, "in_ωB97M-V": {"set_by": "the products' parting", "ΔH_kJ_per_mol": 359, "log10_of_the_prefactor_of_exp(−ΔH/RT)_per_s": 16.9}}, "400 °C": {"log10_of_the_rate_per_s": {"ωB97M-V": -11.0, "PBE0-D3(BJ)": -9.0, "r²SCAN-D4": -9.3, "ωB97M(2)": -10.6, "CCSD(T)": -10.8}, "spread_across_methods_in_powers_of_ten": 2.0, "in_ωB97M-V": {"set_by": "the products' parting", "ΔH_kJ_per_mol": 360, "log10_of_the_prefactor_of_exp(−ΔH/RT)_per_s": 16.9}}}, "species": [{"species": "AlHCl2", "name": "dichlorohydridoaluminium", "formula": "HAlCl2", "spin": "singlet", "starts_relaxed": {"by the learned potential": 16, "by DFT, until clearly higher": 3}, "in_PBE0-D3(BJ)": {"bonds_to_the_centre": [{"ligand": "H", "count": 1, "distances_Å": {"Al–H": 1.561}, "bond_order": 0.88, "relaxed_force_constant_N_per_m": 231, "ligand's_intrinsic_charge_e": -0.23}, {"ligand": "Cl", "count": 2, "distances_Å": {"Al–Cl": 2.081}, "bond_order": 0.97, "relaxed_force_constant_N_per_m": 269, "ligand's_intrinsic_charge_e": -0.36}], "angles_degrees": {"Cl–Al–Cl": [118], "Cl–Al–H": [121]}, "centre's_charge_e": {"intrinsic": 0.96, "Bader": 2.33}, "dipole_moment_D": 1.05, "highest_filled_level_eV": -9.34, "orbital_gap_eV": 7.85, "zero_point_energy_kJ_per_mol": 25.9, "entropy_at_298_K_J_per_mol_K": 289, "strongest_harmonic_infrared_bands_[cm⁻¹,km/mol]": [[450, 102], [481, 42], [583, 36], [655, 290], [2009, 100]], "atoms_Å": "Al 0.000 0.000 0.000; H 0.319 0.929 -1.214; Cl 1.432 -0.376 1.463; Cl -1.868 -0.896 0.199"}}, {"species": "AlCl2", "name": "aluminium dichloride", "formula": "AlCl2", "spin": "doublet", "⟨S²⟩_in_ωB97M-V": 0.751, "starts_relaxed": {"by the learned potential": 8, "by DFT, until clearly higher": 3}, "in_PBE0-D3(BJ)": {"bonds_to_the_centre": [{"ligand": "Cl", "count": 2, "distances_Å": {"Al–Cl": 2.101}, "bond_order": 1.0, "relaxed_force_constant_N_per_m": 241, "ligand's_intrinsic_charge_e": -0.36}], "angles_degrees": {"Cl–Al–Cl": [119]}, "centre's_charge_e": {"intrinsic": 0.72, "Bader": 1.63}, "centre's_intrinsic_spin_population": 0.83, "dipole_moment_D": 1.49, "highest_filled_level_eV": -6.72, "orbital_gap_eV": 3.38, "zero_point_energy_kJ_per_mol": 7.0, "entropy_at_298_K_J_per_mol_K": 290, "strongest_harmonic_infrared_bands_[cm⁻¹,km/mol]": [[144, 7], [456, 46], [571, 169]], "atoms_Å": "Al 0.000 0.000 0.000; Cl 0.997 0.455 -1.792; Cl 0.917 -1.303 1.369"}}, {"species": "H", "name": "hydrogen atom", "formula": "H", "smiles": "[H]", "spin": "doublet", "⟨S²⟩_in_ωB97M-V": 0.75}], "run_times": ["search over shapes, conformers and spins, with the learned potential OrbMol-v2, 2 runs (3 to 4 atoms): 9 to 21 s each on 4 vCPUs (AMD EPYC).", "PBE0-D3(BJ) relaxations and vibrations, in the DFT code, 3 runs (1 to 4 atoms): 4 to 48 s each on 4 vCPUs (AMD EPYC, Intel Xeon).", "single points in four functionals, with PBE0's charges and bond orders, in the DFT code, 3 runs (1 to 4 atoms): 7 to 25 s each on 4 vCPUs (AMD EPYC, Intel Xeon).", "CCSD(T) in a triple-zeta basis, and MP2 in a quadruple-zeta one, in the DFT code, 3 runs (1 to 4 atoms): 2 to 13 s each on 4 vCPUs (AMD EPYC).", "PBE0-D3(BJ) single points of the two unrelaxed fragments, in the DFT code (3 atoms): 5 s on 4 vCPUs (AMD EPYC)."]}